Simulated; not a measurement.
{"step": "CHCHCCHO* → CHCHCCO* + H*", "face": "Ir(111)", "about": "Part of a network of reactions for the thermal atomic layer deposition of Ir on itself. The slab was cut from the crystal at rev-vdW-DF2's lattice (a = 3.859 Å), and is 11.1 Å thick, with its lowest 67% of atoms held. In rev-vdW-DF2's tests of this slab with Cl, CO and an adatom, a finer k-mesh than the energies' moved an energy of adsorption by up to 0.02 eV (1.0%), a wider cell (where the site was the same) by 0.05 eV (2.3%), and more held layers by 0.06 eV (2.9%), where the percentages are of those energies' mean size.", "method": "Plane-wave PAW DFT in our DFT code. rev-vdW-DF2 made the structures and vibrations, from starts that learned potentials proposed, and r²SCAN+rVV10, optB88-vdW and RPBE are single points on those structures. optB88-vdW is close kin to rev-vdW-DF2, so their agreement shows little, and RPBE has no dispersion, so it binds large fragments too weakly. A star marks what is adsorbed. Each fragment is alone in its cell on a clean face, where a film that grows is crowded and rough. Energies are electronic, with no zero-point energy unless they say so. The slab is Ir96, with its lowest 64 atoms held, in a cell of 1.03 nm² by 27.5 Å, with a dipole correction. Its k-mesh is 2×2 shifted for structures and 3×3 shifted for energies, which are extrapolated from a Gaussian smearing of 0.2 eV. Each energy had a search for lower electronic states. rev-vdW-DF2's also tested for a magnet, and the other methods have spin only where it found one. Wavenumbers are with the slab held still, so by the reduced mass the stretch of a bond to one of its atoms is too low, by up to about half where that atom is much the lighter. Reactants and products are each at their lowest found, and apart, from runs that aren't among those timed here. Atoms count as bonded within 1.22 times the sum of their covalent radii plus 0.1 Å, and hollows of different stacking aren't told apart.", "search": "The learned potential PET-MAD began 18 scans and 40 guesses with the bonds half made, and refined the lowest, which it also tried at 24 other places. Another learned potential climbed from 32 copies of the lowest tops. DFT tried 4 of the lowest paths, and a lower one may exist. Moves between sites and conformers are taken to be faster than the step. One calculator jumped between all these structures, which is the likely cause of any warning on its trajectory's energy.", "known_errors": ["Against 15 barriers of small molecules on Ru, Rh, Ir and NiAl, derived from measurements (three are those of functionals that match molecular beams, one of them RPBE), the mean absolute error was 0.41 eV (46% of the mean size) in rev-vdW-DF2, 0.50 (55%) in r²SCAN+rVV10, 0.35 (39%) in optB88-vdW and 0.16 (18%) in RPBE. On average rev-vdW-DF2 put the 7 from the gas 0.56 eV (77%) too low, the 5 splittings on the surface 0.29 eV (31%) too low and the 3 recombinations 0.28 eV (22%) too high. In rev-vdW-DF2, 29 differences between them of over 0.2 eV (0.87 on average) were 58% off, and 86% had the right sign. So rev-vdW-DF2 missed our pass mark (0.2 eV and 25%, with differences under 50% off and 85% right in sign). RPBE met it. Trends between faces are barely tested. No measured case had a halogen, a precursor or a large ligand, or was on Mo or a silicide.", "A random 162 steps were searched again on PET-MAD alone, about three times as hard and from another seed. In rev-vdW-DF2 its top was over 0.1 eV lower (about 14% of a typical barrier) in 24, and that much higher in 11. Only 10 of the lower ones were converged saddles that lead to the products, and those were at most 0.5 eV lower.", "As a test of the program alone, VASP made r²SCAN+rVV10 single points on the same structures for 1099 steps of smaller fragments without spin. Its barriers differed from our DFT code's by a mean 0.004 eV (0.6% of their mean size), and by at most 0.03."], "outcome": "The top is a saddle that was converged on DFT's forces, with a negative curvature along its mode. DFT relaxations from its two sides gave the structures before and after it. Those could stop at 0.05 eV/Å, so either may be a shelf and no true minimum.", "top_above_the_reactants_eV": {"rev-vdW-DF2": 0.69, "r²SCAN+rVV10": 0.78, "optB88-vdW": 0.71, "RPBE": 0.51, "range": "0.27 eV, 40% of their mean size (0.09 eV without RPBE)"}, "reaction_energy_eV": {"rev-vdW-DF2": -0.08, "r²SCAN+rVV10": -0.01, "optB88-vdW": -0.07, "RPBE": -0.23, "range": "0.22 eV, of values near zero (0.07 eV without RPBE)", "signs": "too near zero to tell"}, "rates": {"about": "By transition-state theory, at kT/h over the highest in free energy of the top and the two sides, with no tunnelling, diffusion or count of equivalent paths. Where two fragments meet, a constant is per site, and is to be multiplied by both coverages. The adsorbate's atoms vibrate harmonically on a rigid slab, with imaginary modes and those under 50 cm⁻¹ raised to that, which understates the entropy of what is loosely bound.", "°C": [200, 300, 400], "forward": {"rev-vdW-DF2_zero_point_change_to_the_top_eV": -0.16, "rev-vdW-DF2_prefactor_over_the_top_at_300_°C_per_s": "4.6e+13", "log10_rate_constant_per_s": {"rev-vdW-DF2": [7.8, 8.9, 9.7], "r²SCAN+rVV10": [6.9, 8.1, 9.0], "optB88-vdW": [7.7, 8.8, 9.6], "RPBE": [9.8, 10.5, 11.1], "range": [2.9, 2.4, 2.1], "range_without_RPBE": [0.9, 0.8, 0.7]}}, "backward": {"rev-vdW-DF2_zero_point_change_to_the_top_eV": -0.03, "rev-vdW-DF2_prefactor_over_the_top_at_300_°C_per_s": "1.1e+13", "log10_rate_constant_per_s": {"rev-vdW-DF2": [5.1, 6.5, 7.5], "r²SCAN+rVV10": [4.8, 6.3, 7.3], "optB88-vdW": [5.1, 6.5, 7.5], "RPBE": [5.4, 6.8, 7.7], "range": [0.6, 0.5, 0.4], "range_without_RPBE": [0.3, 0.2, 0.2]}}}, "in_rev-vdW-DF2": {"apart": {"CHCHCCHO*": "C to 2 Ir (×2); C to 1 Ir (×2); O to 1 Ir", "CHCHCCO*": "C to 2 Ir (×2); C to 1 Ir (×2)", "H*": "H to 1 Ir"}, "along_the_path": {"before": {"eV_against_the_top_on_the_structures_mesh": -0.12, "parting_C6–H7_Å": 1.17, "bonded": "C to 2 Ir (×2); C to 1 Ir"}, "top": {"eV_against_the_top_on_the_structures_mesh": 0.0, "parting_C6–H7_Å": 1.49, "bonded": "C to 2 Ir (×2); C to 1 Ir (×2); H to 1 Ir"}, "after": {"eV_against_the_top_on_the_structures_mesh": -0.71, "parting_C6–H7_Å": 2.71, "bonded": "C to 2 Ir (×2); C to 1 Ir (×2); H to 1 Ir"}}, "at_the_top": {"bonds_to_the_slab_Å": {"C1–Ir(s)": [2.04, 2.21], "C3–Ir(s)": [2.22], "C5–Ir(s)": [2.0, 2.29], "C6–Ir(s)": [2.48], "H7–Ir(s)": [1.7]}, "own_bonds_Å": {"C1–H2": 1.1, "C1–C3": 1.44, "C3–H4": 1.1, "C3–C5": 1.46, "C5–C6": 1.44, "C6–O8": 1.19}, "bader_charge_e": -0.45, "bader_charges_e": {"C1": -0.22, "H2": 0.06, "C3": -0.06, "H4": 0.07, "C5": -0.16, "C6": 0.93, "H7": -0.05, "O8": -1.03}, "work_function_eV": {"clean": 5.75, "with_it": 5.46}, "d_band_centre_of_the_bonded_atoms_when_clean_eV": -2.13, "largest_move_of_a_slab_atom_Å": 0.16, "wavenumbers_cm-1": "526i 70 118 222 259 321 328 405 461 490 596 661 680 808 900 974 1075 1153 1197 1329 1655 1792 2975 3026", "structure_Å": "C1 0.00 0.00 1.73; H2 0.72 0.55 2.36; C3 -0.23 -1.36 2.14; H4 0.34 -1.76 2.99; C5 -1.37 -2.12 1.63; C6 -1.89 -3.30 2.28; H7 -3.25 -3.54 1.74; O8 -1.74 -3.94 3.27; Ir(s) 0.67 -1.35 0.11; Ir(s) -0.80 1.00 0.14; Ir(s) -0.79 -3.71 0.09; Ir(s) -2.24 -1.35 0.00; Ir(s) -3.54 -3.72 0.08"}}, "run_times": ["a search for a fragment's poses with the learned potential PET-MAD (104 atoms): 930 s on 16 vCPUs (AMD EPYC).", "a search for a step's saddles with the learned potential PET-MAD (104 atoms): 2,031 s on 16 vCPUs (AMD EPYC).", "rev-vdW-DF2 search for a saddle and its ends in our DFT code, with the learned potential PET-MAD choosing the steps, 2 runs (104 atoms): 900 to 2,055 s each on 16 vCPUs (AMD EPYC).", "rev-vdW-DF2 relaxation of a slab in our DFT code (96 atoms): 58 s on 16 vCPUs (AMD EPYC).", "rev-vdW-DF2 single point on a slab in our DFT code, with a search for lower electronic states, 3 runs (96 to 104 atoms): 30 to 849 s each on 16 vCPUs (AMD EPYC).", "r²SCAN+rVV10 single point on a slab in our DFT code, with a search for lower electronic states, 2 runs (96 to 104 atoms): 206 to 373 s each on 16 vCPUs (AMD EPYC).", "optB88-vdW single point on a slab in our DFT code, with a search for lower electronic states, 2 runs (96 to 104 atoms): 52 to 75 s each on 16 vCPUs (AMD EPYC).", "RPBE single point on a slab in our DFT code, with a search for lower electronic states, 2 runs (96 to 104 atoms): 39 to 76 s each on 16 vCPUs (AMD EPYC).", "searches for saddles and their ends with a learned potential, and not DFT (104 atoms): 22 s on one shared H100.", "rev-vdW-DF2 force constants of an adsorbate by finite differences in our DFT code, 2 runs (104 atoms): 761 to 796 s each on 16 vCPUs (AMD EPYC)."]}